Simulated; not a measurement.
{"fragment": "SiH3", "formula": "SiH3", "covered_by": "O*, 6 in the cell, or 5.9 a nm²", "face": "Ru(0001)", "about": "Part of a network of reactions for the thermal atomic layer deposition of Ru on itself. The slab was cut from the crystal at rev-vdW-DF2's lattice (a = 2.711, c = 4.276 Å), and is 6.4 Å thick, with its lowest 50% of atoms held. In rev-vdW-DF2's tests of this slab with Cl, CO and an adatom, a finer k-mesh than the energies' moved an energy of adsorption by up to 0.01 eV (0.5%), a wider cell (where the site was the same) by 0.01 eV (0.6%), and more held layers by 0.07 eV (3.3%), where the percentages are of those energies' mean size.", "method": "Plane-wave PAW DFT in our DFT code. rev-vdW-DF2 made the structures and vibrations, from starts that learned potentials proposed, and r²SCAN+rVV10, optB88-vdW and RPBE are single points on those structures. optB88-vdW is close kin to rev-vdW-DF2, so their agreement shows little. RPBE has no dispersion, so it binds large fragments too weakly, to the slab and to each other. A star marks what is adsorbed. Energies are electronic, with no zero-point energy unless they say so. PET-MAD ran with D3 dispersion. The slab is Ru64, with its lowest 32 atoms held, in a cell of 1.02 nm² by 22.5 Å, with a dipole correction. Its k-mesh is 2×2 shifted for structures and 3×3 shifted for energies, which are extrapolated from a Gaussian smearing of 0.2 eV. Each energy had a search for lower electronic states. rev-vdW-DF2's also tested for a magnet, and the other methods have spin only where it found one. In a bond or a structure the slab's atoms are marked (s) and the layer's (l), and z is from the slab's highest atom under the layer alone. Atoms count as bonded within 1.22 times the sum of their covalent radii plus 0.1 Å, and hollows of different stacking aren't told apart. Wavenumbers are with the slab held still, so by the reduced mass the stretch of a bond to one of its atoms is too low, by up to about half where that atom is much the lighter. The layer is held still too, so the stretch of a heavy atom's bond to one of its light atoms can be several times too low. The layer's copies are spectators, and whatever the equation names is added to them. Every structure has that same count, which stay whole on the slab but are arranged anew, and its energy is taken against the layer alone, as its own search arranged it, which needn't be the lowest way. What is added can squeeze the spectators into the rest of a small cell, which can cost more than on a wide face at this coverage. Only a metal atom that is added, bare or in a complex, may bond to spectators, and not if one of its ligands is their like. Any other bond to one counts as another species, and so as another step. Whether such a layer would form, or last at a process's temperature, isn't tested here.", "the_layer_alone_in_rev-vdW-DF2": {"copies_by_their_bonds": {"O to 3 Ru": 6}}, "known_errors": ["Against 9 binding energies of H, O and small molecules on Ru, Rh and Ir, derived from measurements, the mean absolute error was 0.33 eV (29% of the mean size) in rev-vdW-DF2, 0.49 (43%) in r²SCAN+rVV10, 0.33 (29%) in optB88-vdW and 0.29 (25%) in RPBE. In rev-vdW-DF2, all of them were too strong. RPBE's error is mostly that of NH₃ and two alkanes, which it binds too weakly or not at all. In rev-vdW-DF2, 7 differences between them of over 0.2 eV (0.61 on average) were 25% off, and 100% had the right sign. So rev-vdW-DF2 missed our pass mark (0.2 eV and 25%, with differences under 50% off and 85% right in sign). Trends between faces are barely tested. No measured case had a halogen, a precursor or a large ligand, or was on Mo or a compound.", "That check is of clean faces. Among spectators only two values were checked, water's binding among O on Ru and CO's barrier to burning among O on Rh (with 0.44 of a layer, against the measured 0.5), and the mean absolute error was 0.18 eV (20% of the mean size) in rev-vdW-DF2, 0.33 (37%) in r²SCAN+rVV10, 0.18 (21%) in optB88-vdW and 0.27 (30%) in RPBE. These are too few for a pass.", "A lower arrangement may exist. A fragment that is no step's reactant has seldom had such a start.", "Of 161 random states and tops on covered faces, a search twice as long from another seed found one lower by over 0.1 eV for 29 (18%), by 1.12 eV at most, and only a higher one for 25. It found one for 1 of the 2 that had none.", "In 14 random cases with no spin in the narrower cells, VASP's r²SCAN+rVV10 gave the saddles' heights over their two ends within 0.008 eV of this program's on average (1.0% of their mean size), and 0.04 eV at worst."], "search": "The learned potential PET-MAD relaxed 56 starts, and then 32 changes to the lowest. Some were set aside, as it broke up (5 starts); it bonded to a spectator (3 starts). Another learned potential relaxed the lowest again. DFT relaxed 4 of the proposed structures.", "reaction": "SiH4(g) → SiH3* + 0.5 H2(g)", "its_energy_eV": {"covered": {"rev-vdW-DF2": -2.01, "r²SCAN+rVV10": -2.3, "optB88-vdW": -1.78, "RPBE": -1.28, "range": "1.02 eV, 55% of their mean size (0.52 eV without RPBE)", "signs": "agree"}, "clean": {"rev-vdW-DF2": -2.6, "r²SCAN+rVV10": -2.98, "optB88-vdW": -2.37, "RPBE": -1.96}}, "rise_from_the_clean_face_eV": {"rev-vdW-DF2": 0.59, "r²SCAN+rVV10": 0.68, "optB88-vdW": 0.59, "RPBE": 0.68, "range": "0.09 eV, 14% of their mean size (0.09 eV without RPBE)", "signs": "agree"}, "in_rev-vdW-DF2": {"bonded": "Si to 3 Ru; H to 1 Ru (×2)", "bonded_on_the_clean_face": "Si to 3 Ru; H to 1 Ru (×2)", "bonds_to_the_slab_Å": {"Si1–Ru(s)": [2.34, 2.44, 2.44], "H2–Ru(s)": [1.73], "H4–Ru(s)": [1.73]}, "own_bonds_Å": {"Si1–H2": 1.75, "Si1–H3": 1.49, "Si1–H4": 1.75}, "bader_charge_e": 0.23, "bader_charges_e": {"Si1": 1.62, "H2": -0.4, "H3": -0.59, "H4": -0.4}, "work_function_eV": {"the_layer_alone": 5.8, "with_it": 5.47}, "wavenumbers_cm-1": "186 205 353 490 497 543 571 988 999 1599 1600 2158", "to_the_nearest_spectators_Å": ["H2–O(l) 3.07", "H4–O(l) 3.07", "Si1–O(l) 4.08"], "structure_Å": "Si1 0.00 0.00 1.72; H2 1.38 1.07 1.64; H3 0.00 -0.08 3.21; H4 -1.37 1.07 1.64; Ru(s) 0.01 -1.49 -0.08; Ru(s) -1.35 0.93 -0.09; Ru(s) 1.35 0.93 -0.09; O(l) 1.36 4.11 1.16; O(l) -1.35 4.11 1.17; O(l) 4.00 -0.62 1.15"}, "run_times": ["a search for a fragment's layers with the learned potential PET-MAD (82 atoms): 707 s on 16 vCPUs (AMD EPYC).", "anneals by molecular dynamics, and relaxations with a learned potential, and not DFT (70 atoms): 83 s on one shared H100.", "relaxations with a learned potential, and not DFT, 2 runs (70 to 74 atoms): 1 s each on one shared H100.", "rev-vdW-DF2 relaxation of a slab in our DFT code, 8 runs (70 to 74 atoms): 28 to 85 s each on 16 vCPUs (AMD EPYC).", "rev-vdW-DF2 single point on a slab in our DFT code, with a search for lower electronic states, 3 runs (70 to 74 atoms): 16 to 219 s each on 16 vCPUs (AMD EPYC).", "a search for a fragment's poses with the learned potential PET-MAD (68 atoms): 102 s on 16 vCPUs (AMD EPYC).", "a search for a fragment's poses among spectators with the learned potential PET-MAD (74 atoms): 125 s on 16 vCPUs (AMD EPYC).", "r²SCAN+rVV10 single point on a slab in our DFT code, with a search for lower electronic states, 2 runs (70 to 74 atoms): 106 to 114 s each on 16 vCPUs (AMD EPYC).", "optB88-vdW single point on a slab in our DFT code, with a search for lower electronic states, 2 runs (70 to 74 atoms): 38 to 48 s each on 16 vCPUs (AMD EPYC).", "RPBE single point on a slab in our DFT code, with a search for lower electronic states, 2 runs (70 to 74 atoms): 28 to 36 s each on 16 vCPUs (AMD EPYC).", "rev-vdW-DF2 force constants of an adsorbate by finite differences in our DFT code (74 atoms): 369 s on 16 vCPUs (AMD EPYC)."]}